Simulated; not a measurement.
{"formula": "La2Cu5Al5", "space_group": "Pmmm", "property": "plasma frequency and Fermi velocity", "method": {"name": "r²SCAN", "program": "The DFT code and BoltzTraP2 26.3.1", "known_error": "In our tests on 28 metals, its plasma frequencies missed the measured ones by 13% in the median and were mostly too high, most of all in the magnets Fe and FeSn, at 1.7 and 2.6 times the measured."}, "notes": ["BoltzTraP2 interpolated the bands from 3112 irreducible k-points. The sums over the Fermi surface are at 300 K, without spin–orbit coupling. The plasma frequency is Drude's, unscreened. All electrons are taken to have one mean free path λ, which isn't calculated. Correlations that make electrons heavier are left out."], "structure": {"cell": {"a": 4.145, "b": 5.405, "c": 9.239}, "sites": [["La", "1a", 0, 0, 0], ["La", "1g", 0, 0.5, 0.5], ["Cu", "1d", 0.5, 0, 0.5], ["Cu", "2q", 0, 0, 0.3376], ["Cu", "2r", 0, 0.5, 0.1671], ["Al", "1f", 0.5, 0.5, 0], ["Al", "4v", 0.5, 0.2484, 0.2593]], "relaxed_in": "r²SCAN", "starting_structure": "a calculated one from the Alexandria database"}, "values": {"plasma_frequency_eV": 4.37, "rms_fermi_velocity_1e5_m_per_s": 6.13, "resistivity_times_mean_free_path_1e-16_ohm_m2": 16.5, "lowest_plasma_frequency_eV": 4.07, "highest_plasma_frequency_eV": 4.54, "resistivity_times_mean_free_path_along_best_axis_1e-16_ohm_m2": 15.2, "resistivity_times_mean_free_path_along_worst_axis_1e-16_ohm_m2": 17.8}, "ground_state": {"method": "r²SCAN", "program": "dft", "energy_above_hull_meV_per_atom": 0, "magnetic_order": "none"}, "notes_on_the_results": {"notes": ["The plasma frequency is 4.54 eV along a, 4.49 along b and 4.07 along c, with a root mean square of 4.37. On their own k-mesh, these sums have 0.34 states per eV and atom at the Fermi level.", "The resistivity times λ is 15.2 × 10⁻¹⁶ Ω m² along b, 16.7 along a and 17.8 along c, with a harmonic mean of 16.5."]}, "run_times": {"this_property": ["r²SCAN single point with band energies, 12 runs (12 atoms, 210 k-points): from 10 s (bands at 75 k-points) to 45 s (bands at 1,037 k-points) on 16 vCPUs (AMD EPYC), summing to 5.0 min.", "BoltzTraP2, band interpolation and Boltzmann transport, 5 runs (12 atoms): from 5 s (6 bands, 75 irreducible k-points) to 55 s (7 bands, 3,112 irreducible k-points) on 4 vCPUs (Intel Xeon), summing to 82 s.", "Together these used 85 vCPU-minutes."]}}